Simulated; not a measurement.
{"formula": "Cd2SeS", "space_group": "P-4m2", "property": "point defect", "of": {"defect": "interstitial H"}, "method": {"name": "HSE06 supercell at one k-point, with the atoms held where r²SCAN+rVV10 left them after a search in PBEsol, and corrected for its size", "program": "VASP 6.6.1, with our DFT code for the band gap and the permittivities, and pydefect 0.10.1 for the correction", "known_error": "Hydrogen's levels were 0.09 eV from measured ones on average in eight semiconductors."}, "notes": ["Charges from +1 to −1 were calculated, in a supercell of 48 atoms whose images lie 11.2 Å apart. There, at one mean-value k-point, away from Γ, VASP relaxed eleven defect structures with PBEsol, and then, with r²SCAN+rVV10, the best at each charge that the defect held. A relaxation stops, often at its first step in the second functional, once it is predicted to gain under 4 meV more in the first or 8 meV in the second, and that gain is counted. One that runs out of steps may have up to 50 meV left. The size correction (after Kumagai and Oba) uses a static permittivity of 9.4.", "Only its likeliest places were calculated, so a lower one may have been missed. Only the nearest neighbours are listed, so longer bonds may be left out.", "A shallow level's depth isn't the hybrid's own, since the model takes its mass and permittivity from the study in r²SCAN.", "The remaining notes are on the crystal's structure and ground state.", "The gap in r²SCAN+rVV10 is typically 20 to 30% too narrow, by our tests."], "values": {"host_band_gap_eV": 1.76, "stable_charges": [1, 0], "transition_levels": [{"charges": "+1/0", "above_valence_band_eV": 1.74, "below_conduction_band_eV": 0.02, "kind": "shallow donor"}]}, "structure": {"cell": {"a": 4.226, "c": 5.973}, "sites": [["Cd", "2g", 0, 0.5, 0.2621], ["Se", "1a", 0, 0, 0], ["S", "1c", 0.5, 0.5, 0.5]], "relaxed_in": "r²SCAN+rVV10", "starting_structure": "a calculated one from the Open Quantum Materials Database"}, "ground_state": {"method": "r²SCAN+rVV10", "program": "our DFT code", "energy_above_hull_meV_per_atom": 7, "magnetic_order": "none"}, "notes_on_the_results": {"notes": ["VASP then ran HSE06 on three of the defect's structures and on the perfect cell, with the atoms held. Those are the states that were stable in r²SCAN or might become so, and the hybrid hasn't tested any other charge. The valence-band top is the perfect cell's highest level, moved by r²SCAN's step from its k-point to the true top, and the gap of 1.8 eV is HSE06's by our DFT code.", "As the Fermi level rises through the gap, the defect's charge goes from +1 to 0. (+1/0) is shallow: no deeper state of its electron was found, and a hydrogen-like model with a calculated band mass of 0.13 free-electron masses binds it by roughly 0.021 eV. No negative state was found to be stable in the gap (though the crossing (+1/−1) lies only 0.12 eV inside the conduction band).", "Counting from the valence-band top, the study from r²SCAN+rVV10's energies, in the same gap, has (+1/−1) at 1.67 eV.", "At a charge of +1, it has 1 S at 1.35 Å, and one Cd atom has moved 0.9 Å away from it."]}, "run_times": {"this_property": ["Our DFT code, r²SCAN single point, 2 runs (4 atoms): 4 s (96 k-points) and 8 s (392 k-points) on 4 vCPUs (AMD EPYC).", "Our DFT code, r²SCAN single point with band energies, 2 runs (4 atoms, 96 k-points): 6 s (bands at 3 k-points) and 7 s (bands at 78 k-points) on 4 vCPUs (AMD EPYC).", "Our DFT code, HSE06 single point with band energies (4 atoms, 245 k-points, bands at 1 k-point): 75 s on 16 vCPUs (Intel Xeon).", "Our DFT code, r²SCAN single point with band energies (4 atoms, 245 k-points, bands at 4 k-points): 10 s on 4 vCPUs (Intel Xeon).", "Our DFT code, r²SCAN DFPT Γ-point phonons, permittivity and Born charges with their ground state (4 atoms, 216 k-points, 1,000-point k-mesh for the density and further k-points of its own for the field's response): 3.3 min on 4 vCPUs (Intel Xeon).", "pydefect, finite-size charge corrections, 13 runs: 2 to 3 s each on 4 vCPUs (AMD EPYC), summing to 29 s.", "Its runs, timed or not, include those on the perfect crystal, and the semilocal search for the defect's structures."]}}